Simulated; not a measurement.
{"material": "amorphous SiO₂/largely crystalline HfO₂ with an oxide layer of 50% Ga and 50% Sr", "family": "dipole layers between amorphous silica and largely crystalline hafnia", "design": {"dopant": "Sr", "codopant": "Ga", "share": 50}, "added_cations_1e14_per_cm2": {"Ga": 3.63, "Sr": 3.63}, "method": "Learned potentials made this structure. NEP89 quenched the two films, and PET-MAD relaxed them, and then, with every mass set to 25 u, melted the middle of the stack at 5000 K, held it at 3200 K for 4.5 ps, cooled it to 1400 K in 9 ps and then to 100 K, and relaxed it. r²SCAN at 500 eV (PAW, Γ point, dipole correction) then relaxed it for up to 12 steps, towards 0.12 eV/Å. Atoms tagged 0 stayed where the potentials put them, and those tagged 2 moved as one body. The undoped stacks' and crystalline oxides' values were calculated beforehand in the DFT code, with the same PAW files. A threshold shift is the vacuum step of a blank, which is the same stack with a layer of HfO₂, less this stack's.", "check_against_measurements": "This method missed its check: for six elements, differences between mean shifts were 0.32 V off, where 0.25 was allowed and predicting no change gives 0.44. That supports a large change's direction, and not its size. The other quantities are unchecked. No measured shift was compared for Ga. Measured with Sr alone, in other stacks: the most negative of five caps of unknown dose (Kirsch et al., Applied Physics Letters, 2008), whose shifts were 0.25 to 0.6 V in size (Sivasubramani et al., VLSI Symposium 2007).", "limits": "There is no silicon channel, gate metal or fixed charge, and the layer was put at the interface by hand. The potentials have no explicit long-range electrostatics. PET-MAD's energies favour large dipoles more than r²SCAN's do, so it probably exaggerates differences between layers. The slab's free faces can set its gap. The melt's height is fixed by an assumed volume for each oxide, which the added thickness mostly repeats.", "note": "This is one small glass. Its step scatters from glass to glass by 0.6 to 1.2 V, depending on the layer, so only the mean of many is a prediction. A state's shares are as the DFT code divides it among the atoms, and another division would give other shares.", "zero_of_the_shifts": "The blank only adds HfO₂ to HfO₂, which should shift nothing, yet its vacuum step lies 0.26 ± 0.05 V from that of the stack with no layer, for an unknown cause. So the zero of these shifts is unsure by about that much, and those from the blank were mostly more negative than the measured ones.", "threshold_shift_of_all_cells_V": {"mean": -0.615, "standard_error": 0.08, "cells": 128, "mean_from_the_stack_with_no_layer": -0.35}, "r2SCAN": {"vacuum_step_hafnia_less_silica_eV": 0.053, "slab_gap_eV": 3.266, "highest_filled_state_shares": {"Si": 0.0, "O": 0.95, "Hf": 0.04, "Ga": 0.0, "Sr": 0.0}, "lowest_empty_state_shares": {"Si": 0.38, "O": 0.58, "Hf": 0.01, "Ga": 0.01, "Sr": 0.02}, "threshold_shift_V": -1.669, "largest_force_left_eV_per_angstrom": 1.285, "dopants": {"Ga": {"effective_coordination_number": 4.15, "oxygen_bond_angstrom": 1.856, "share_of_its_oxygens_on_Si": 0.15, "share_of_its_oxygens_on_Hf": 0.62}, "Sr": {"effective_coordination_number": 5.46, "oxygen_bond_angstrom": 2.57, "share_of_its_oxygens_on_Si": 0.4, "share_of_its_oxygens_on_Hf": 0.7}}, "Si_O_Si_bridges": 44, "oxygens_on_one_Si": 8, "O_O_bonds": 0}, "structure_from_the_learned_potentials": {"cell_angstrom": [10.5, 10.5, 29.0], "elements": "Si O Si O O O O O O Si O O O O Si Si O Si O Si O O O O Si O Si Si O O Si O O Si Si Si O O O Si O Si O O O Si Si Si Si O O O O O O O O O O O Si Si O O Si O O Si O O O O Hf O O O O O O O O O O O Hf Hf Hf O Hf O O O O O Hf Hf O O Hf O Hf O O O Hf O O O O Hf Hf O O Hf O O O O Hf Hf O O Hf Hf O O Hf O O Hf O O O Hf Hf O O O Hf O Hf O Hf O Ga O O O Ga O Sr O O O O Sr Sr Ga Ga O O Sr", "tags": "111010101100101011100001100001100000100110101101111001101110001000011100111121222112111212221112212122221211222122212111211211122111122112212222111111111111111111", "positions_angstrom": [[4.648, 9.756, 11.362], [2.296, 0.149, 13.39], [3.45, 9.69, 13.963], [9.895, 1.526, 6.337], [5.083, 2.532, 12.627], [2.95, 8.216, 5.615], [3.989, 8.854, 12.593], [3.954, 6.67, 9.04], [0.051, 9.408, 13.723], [8.967, 9.438, 14.339], [7.539, 0.433, 5.568], [5.524, 9.154, 5.54], [10.28, 4.494, 10.18], [8.316, 4.594, 7.98], [7.513, 9.663, 11.647], [4.426, 3.384, 8.863], [1.01, 0.152, 11.172], [7.095, 4.551, 9.607], [8.116, 3.222, 9.855], [0.412, 2.685, 6.88], [1.203, 8.597, 7.526], [1.874, 0.763, 8.504], [1.94, 2.366, 6.464], [7.853, 6.039, 9.872], [8.812, 7.098, 10.666], [10.326, 4.081, 6.315], [7.068, 9.426, 6.01], [8.041, 10.284, 8.61], [0.317, 2.795, 8.509], [5.039, 8.665, 10.253], [0.735, 0.173, 12.882], [9.375, 7.399, 7.56], [2.1, 6.208, 7.109], [9.219, 7.242, 5.943], [4.06, 9.236, 6.269], [2.875, 1.327, 7.314], [0.155, 1.58, 13.318], [3.12, 4.274, 8.534], [8.546, 5.795, 5.618], [5.085, 3.857, 11.74], [6.028, 10.278, 11.948], [1.636, 7.568, 6.336], [7.776, 8.071, 11.476], [5.764, 4.244, 8.509], [6.395, 4.472, 11.087], [2.164, 10.48, 9.999], [8.265, 1.59, 6.445], [3.905, 8.25, 9.198], [0.671, 5.564, 11.004], [4.22, 3.219, 10.468], [7.848, 10.312, 10.198], [0.289, 7.352, 5.41], [3.415, 0.221, 6.27], [9.94, 6.458, 11.658], [2.488, 8.899, 9.734], [9.588, 9.929, 8.274], [4.38, 5.113, 12.511], [3.597, 0.385, 10.782], [8.261, 10.092, 13.005], [7.849, 1.303, 8.024], [10.303, 8.498, 8.324], [2.657, 5.803, 8.584], [1.559, 6.174, 9.733], [7.112, 9.356, 7.642], [8.732, 4.411, 6.436], [4.313, 8.902, 7.821], [8.168, 8.371, 5.409], [9.491, 3.65, 9.13], [3.021, 8.395, 14.786], [9.895, 8.028, 9.826], [4.19, 2.051, 7.96], [7.878, 3.098, 5.944], [0.935, 9.948, 18.37], [4.278, 3.228, 19.078], [0.872, 6.017, 19.9], [6.78, 8.501, 17.122], [0.948, 4.305, 23.59], [7.652, 5.037, 16.104], [4.449, 4.306, 23.59], [0.948, 9.555, 23.591], [9.7, 1.896, 21.581], [4.498, 0.819, 19.946], [0.955, 8.547, 19.851], [7.949, 9.554, 23.59], [7.128, 7.001, 15.876], [7.982, 4.716, 18.373], [6.167, 7.429, 19.456], [4.45, 9.554, 23.591], [2.677, 7.355, 19.379], [6.2, 9.872, 21.771], [6.197, 1.898, 21.581], [9.7, 9.871, 21.77], [7.999, 6.044, 19.935], [3.293, 2.687, 14.664], [0.798, 4.717, 18.201], [2.698, 8.404, 23.162], [4.446, 7.114, 23.528], [1.238, 4.084, 16.357], [9.7, 3.154, 23.163], [7.898, 8.572, 19.468], [4.45, 5.739, 22.06], [7.951, 4.305, 23.591], [7.952, 7.113, 23.531], [4.45, 1.864, 23.538], [9.708, 7.433, 19.458], [2.699, 4.623, 21.772], [4.465, 8.402, 19.188], [9.564, 3.489, 17.882], [9.7, 4.618, 21.768], [6.2, 3.154, 23.164], [9.7, 8.403, 23.162], [8.031, 0.726, 19.834], [0.949, 7.112, 23.535], [4.451, 0.492, 22.065], [2.693, 7.15, 21.577], [4.469, 5.986, 19.945], [0.95, 1.864, 23.537], [4.521, 4.491, 16.486], [3.976, 6.686, 13.656], [9.675, 2.113, 19.474], [2.701, 1.902, 21.583], [2.706, 5.801, 14.763], [8.084, 9.989, 17.921], [2.699, 3.156, 23.166], [7.965, 3.268, 19.843], [0.909, 0.731, 19.984], [2.799, 1.905, 19.471], [6.2, 4.622, 21.773], [6.2, 7.147, 21.579], [6.237, 1.961, 19.372], [6.411, 0.631, 17.868], [2.46, 0.76, 17.873], [6.569, 3.334, 17.866], [7.95, 0.489, 22.064], [0.949, 5.741, 22.061], [9.794, 0.81, 17.89], [2.197, 8.482, 17.646], [7.949, 1.863, 23.533], [0.951, 0.491, 22.064], [8.576, 7.9, 14.771], [7.952, 5.738, 22.062], [9.702, 7.147, 21.579], [6.199, 8.404, 23.161], [2.7, 9.875, 21.774], [4.433, 4.938, 18.342], [9.699, 6.056, 17.898], [5.611, 6.9, 14.668], [2.666, 5.747, 18.053], [2.898, 4.163, 15.62], [1.12, 3.188, 19.418], [2.257, 2.797, 12.452], [4.58, 0.096, 14.653], [6.192, 6.033, 17.98], [6.52, 2.424, 15.076], [9.856, 8.727, 17.79], [9.516, 2.206, 15.594], [1.038, 7.329, 15.774], [4.946, 1.918, 14.333], [6.204, 3.812, 16.135], [8.757, 10.364, 15.634], [1.565, 4.968, 12.137], [4.406, 9.847, 17.222]]}, "structure_after_r2SCAN": {"cell_angstrom": [10.5, 10.5, 29.0], "elements": "Si O Si O O O O O O Si O O O O Si Si O Si O Si O O O O Si O Si Si O O Si O O Si Si Si O O O Si O Si O O O Si Si Si Si O O O O O O O O O O O Si Si O O Si O O Si O O O O Hf O O O O O O O O O O O Hf Hf Hf O Hf O O O O O Hf Hf O O Hf O Hf O O O Hf O O O O Hf Hf O O Hf O O O O Hf Hf O O Hf Hf O O Hf O O Hf O O O Hf Hf O O O Hf O Hf O Hf O Ga O O O Ga O Sr O O O O Sr Sr Ga Ga O O Sr", "tags": "111010101100101011100001100001100000100110101101111001101110001000011100111121222112111212221112212122221211222122212111211211122111122112212222111111111111111111", "positions_angstrom": [[4.78, 9.712, 11.268], [2.514, 0.131, 13.368], [3.642, 9.569, 13.827], [9.895, 1.526, 6.337], [5.891, 2.331, 12.329], [2.95, 8.216, 5.615], [4.057, 8.787, 12.406], [3.954, 6.67, 9.04], [0.225, 9.468, 13.58], [9.174, 9.367, 14.232], [7.539, 0.433, 5.568], [5.524, 9.154, 5.54], [11.119, 3.943, 10.876], [8.316, 4.594, 7.98], [7.645, 9.641, 11.658], [4.426, 3.384, 8.863], [1.156, 0.215, 11.14], [7.345, 4.599, 9.348], [8.553, 3.373, 10.042], [0.412, 2.685, 6.88], [1.203, 8.597, 7.526], [1.874, 0.763, 8.504], [1.94, 2.366, 6.464], [7.988, 6.135, 9.746], [8.926, 7.083, 10.618], [10.326, 4.081, 6.315], [7.068, 9.426, 6.01], [8.041, 10.284, 8.61], [0.317, 2.795, 8.509], [5.19, 8.646, 10.144], [0.977, 0.25, 12.845], [9.375, 7.399, 7.56], [2.1, 6.208, 7.109], [9.219, 7.242, 5.943], [4.06, 9.236, 6.269], [2.875, 1.327, 7.314], [0.453, 1.692, 13.263], [3.12, 4.274, 8.534], [8.546, 5.795, 5.618], [5.448, 3.694, 11.628], [6.139, 10.174, 11.947], [1.636, 7.568, 6.336], [7.962, 8.057, 11.505], [5.764, 4.244, 8.509], [6.565, 4.494, 10.818], [2.289, 10.492, 9.982], [8.265, 1.59, 6.445], [3.964, 8.245, 9.197], [0.969, 5.665, 11.119], [4.287, 3.197, 10.49], [7.908, 10.296, 10.197], [0.289, 7.352, 5.41], [3.415, 0.221, 6.27], [9.99, 6.211, 11.527], [2.553, 8.887, 9.748], [9.588, 9.929, 8.274], [4.694, 4.764, 12.607], [3.766, 0.365, 10.663], [8.396, 10.117, 12.99], [7.849, 1.303, 8.024], [10.303, 8.498, 8.324], [2.657, 5.803, 8.584], [1.399, 6.046, 9.588], [7.112, 9.356, 7.642], [8.732, 4.411, 6.436], [4.313, 8.902, 7.821], [8.168, 8.371, 5.409], [10.082, 3.396, 9.781], [3.127, 8.246, 14.566], [10.044, 8.036, 9.857], [4.19, 2.051, 7.96], [7.878, 3.098, 5.944], [1.504, 9.854, 18.148], [4.865, 3.127, 18.826], [1.448, 5.918, 19.657], [7.232, 8.309, 17.006], [1.535, 4.218, 23.339], [8.097, 4.917, 15.746], [5.036, 4.218, 23.339], [1.536, 9.467, 23.34], [10.288, 1.809, 21.33], [5.068, 0.729, 19.693], [1.517, 8.453, 19.618], [8.536, 9.466, 23.339], [7.291, 6.822, 15.655], [8.561, 4.602, 18.119], [6.742, 7.339, 19.178], [5.038, 9.467, 23.34], [3.249, 7.252, 19.148], [6.787, 9.784, 21.52], [6.785, 1.811, 21.33], [10.288, 9.784, 21.519], [8.567, 5.948, 19.65], [3.901, 2.588, 14.342], [1.396, 4.56, 17.998], [3.286, 8.316, 22.91], [5.033, 7.027, 23.277], [1.919, 3.569, 16.338], [10.287, 3.067, 22.912], [8.5, 8.467, 19.257], [5.037, 5.652, 21.809], [8.539, 4.217, 23.34], [8.539, 7.025, 23.28], [5.038, 1.777, 23.287], [10.293, 7.313, 19.211], [3.286, 4.536, 21.521], [5.029, 8.308, 18.996], [10.131, 3.382, 17.654], [10.288, 4.531, 21.517], [6.787, 3.066, 22.913], [10.288, 8.316, 22.911], [8.601, 0.641, 19.59], [1.537, 7.025, 23.284], [5.038, 0.405, 21.814], [3.281, 7.062, 21.326], [5.074, 5.89, 19.688], [1.538, 1.776, 23.286], [5.102, 4.338, 16.27], [3.999, 6.448, 13.516], [10.241, 2.015, 19.245], [3.288, 1.814, 21.332], [2.957, 5.532, 14.798], [8.618, 9.862, 17.71], [3.287, 3.068, 22.914], [8.536, 3.2, 19.604], [1.494, 0.635, 19.737], [3.368, 1.798, 19.234], [6.788, 4.534, 21.522], [6.788, 7.06, 21.328], [6.799, 1.853, 19.132], [6.962, 0.498, 17.659], [3.032, 0.645, 17.639], [7.202, 3.165, 17.577], [8.538, 0.402, 21.812], [1.536, 5.654, 21.81], [10.349, 0.681, 17.67], [2.761, 8.364, 17.435], [8.537, 1.775, 23.282], [1.538, 0.404, 21.813], [8.756, 7.829, 14.575], [8.539, 5.651, 21.81], [10.29, 7.059, 21.328], [6.787, 8.317, 22.91], [3.288, 9.788, 21.523], [5.007, 4.842, 18.111], [10.322, 5.93, 17.619], [5.699, 6.844, 14.507], [3.239, 5.608, 17.838], [3.494, 3.886, 15.541], [1.673, 3.087, 19.261], [2.428, 3.214, 12.585], [4.871, -0.092, 14.452], [6.736, 5.893, 17.696], [6.986, 2.148, 14.881], [10.443, 8.603, 17.521], [9.742, 2.078, 15.492], [1.256, 7.283, 15.773], [5.475, 1.685, 13.979], [6.733, 3.604, 15.865], [9.028, 10.232, 15.577], [2.145, 5.795, 12.204], [4.96, 9.741, 17.021]]}, "run_times": ["melt and quench of 2 cells with the learned potential PET-MAD, 64 runs (162 atoms): 2,303 to 5,479 s each on 4 vCPUs (AMD EPYC, Intel Xeon).", "r²SCAN relaxation, 128 runs (162 atoms): 106 to 926 s each on 16 vCPUs (AMD EPYC, Intel Xeon).", "HSE06 single point, 4 runs (162 atoms): 407 to 569 s each on 16 vCPUs (AMD EPYC)."]}